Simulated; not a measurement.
{"series": "Crystals in F-43m with 1 Li, 1 Mg, 1 Sn and 1 X in the primitive cell: Hall coefficients", "what_changes": "the element X, and at times its site or the structure's type", "about": "These values are gathered from the members' own records, and the series may have further members that aren't given here. A pair of members is compared in the methods that have both. The methods disagree on it if two put it in opposite orders, each by more than any stated margin, and it's otherwise too close to tell if one is within that margin. Signs are counted likewise. A percentage is null where the mean size is within the margin. Agreement between methods doesn't show that they're right.", "quantities": [{"quantity": "the mean weak-field Hall coefficient at 295 K, for equal mean free paths, in 1e-10 m³/C", "methods_and_checks": ["Plane-wave PAW DFT, on perfect crystals at zero pressure, some of which may really be disordered, or stable only at another pressure or temperature. The main method is r²SCAN. Every method takes the main one's 0 K lattice. The transport is semiclassical, and the scattering isn't calculated: all states are assumed to have equal paths. The mean is a third of the Hall tensor's trace, and is negative for electrons. Our Hall coefficients missed their lab check, which was fixed beforehand for equal paths. In 15 nonmagnetic compounds at room temperature, two of them silicides and none an aluminide, the main method's differed from the measured ones by a median 59%, with one sign wrong, and 5 of 14 elements' signs were wrong too. For equal times the compounds' differed by 57%, with no sign wrong. With the phonons' own scattering they differed by 39%, with no sign wrong, in the 14 that gave a value. Most of the measurements are of films or were read off figures, and three doubtful ones were left out. Other studies of three of our worst misses, which we looked for only afterwards, differ from those used by up to tenfold and lie nearer to ours, so these figures may overstate our errors up to twofold."], "members": [{"member": "LiMgPdSn (F-43m)", "r²SCAN": 2.54, "PBEsol": 2.48, "LAK": 2.6, "HSE06": 2.55, "r²SCAN with spin–orbit coupling": 2.6}, {"member": "LiMgAuSn (F-43m)", "note": "Its lattice has imaginary harmonic phonons at 295 K in r²SCAN, PBEsol and RPBE, of up to 3.6i meV. Whether the real crystal keeps this structure wasn't calculated. In r²SCAN its bands' parts of the mean Hall coefficient for equal paths nearly cancel, so unequal scattering could change even its sign.", "r²SCAN": 2.1, "PBEsol": 1.64, "LAK": 2.17, "HSE06": 1.56, "r²SCAN with spin–orbit coupling": 0.212}], "agreement": {"margin": 0.05, "all methods": {"on_each_member's_sign": {"agree": 2, "disagree": 0}, "on_each_pair's_order": {"agree": 1, "disagree": 0}}, "PBEsol against r²SCAN": {"on_each_member's_sign": {"agree": 2, "disagree": 0}, "on_each_pair's_order": {"agree": 1, "disagree": 0}, "mean_difference": -0.26, "mean_absolute_difference_as_percent_of_the_mean_size": 11.2, "mean_absolute_difference_in_changes_between_members_as_percent_of_their_mean_size": 90.9}, "LAK against r²SCAN": {"on_each_member's_sign": {"agree": 2, "disagree": 0}, "on_each_pair's_order": {"agree": 1, "disagree": 0}, "mean_difference": 0.065, "mean_absolute_difference_as_percent_of_the_mean_size": 2.8, "mean_absolute_difference_in_changes_between_members_as_percent_of_their_mean_size": 2.3}, "HSE06 against r²SCAN": {"on_each_member's_sign": {"agree": 2, "disagree": 0}, "on_each_pair's_order": {"agree": 1, "disagree": 0}, "mean_difference": -0.265, "mean_absolute_difference_as_percent_of_the_mean_size": 11.9, "mean_absolute_difference_in_changes_between_members_as_percent_of_their_mean_size": 125.0}, "r²SCAN with spin–orbit coupling against r²SCAN": {"on_each_member's_sign": {"agree": 2, "disagree": 0}, "on_each_pair's_order": {"agree": 1, "disagree": 0}, "mean_difference": -0.914, "mean_absolute_difference_as_percent_of_the_mean_size": 42.0, "mean_absolute_difference_in_changes_between_members_as_percent_of_their_mean_size": 442.7}}}, {"quantity": "the mean weak-field Hall coefficient at 295 K, for equal relaxation times, in 1e-10 m³/C", "methods_and_checks": ["Plane-wave PAW DFT, on perfect crystals at zero pressure, some of which may really be disordered, or stable only at another pressure or temperature. The main method is r²SCAN. Every method takes the main one's 0 K lattice. The transport is semiclassical, and the scattering isn't calculated: all states are assumed to have equal times. The mean is a third of the Hall tensor's trace, and is negative for electrons. Our Hall coefficients missed their lab check, which was fixed beforehand for equal paths. In 15 nonmagnetic compounds at room temperature, two of them silicides and none an aluminide, the main method's differed from the measured ones by a median 59%, with one sign wrong, and 5 of 14 elements' signs were wrong too. For equal times the compounds' differed by 57%, with no sign wrong. With the phonons' own scattering they differed by 39%, with no sign wrong, in the 14 that gave a value. Most of the measurements are of films or were read off figures, and three doubtful ones were left out. Other studies of three of our worst misses, which we looked for only afterwards, differ from those used by up to tenfold and lie nearer to ours, so these figures may overstate our errors up to twofold."], "members": [{"member": "LiMgPdSn (F-43m)", "r²SCAN": 2.05, "PBEsol": 2.01, "LAK": 2.08, "HSE06": 2.05, "r²SCAN with spin–orbit coupling": 2.05}, {"member": "LiMgAuSn (F-43m)", "note": "Its lattice has imaginary harmonic phonons at 295 K in r²SCAN, PBEsol and RPBE, of up to 3.6i meV. Whether the real crystal keeps this structure wasn't calculated. In r²SCAN its bands' parts of the mean Hall coefficient for equal paths nearly cancel, so unequal scattering could change even its sign.", "r²SCAN": 13.0, "PBEsol": 7.23, "LAK": 14.8, "HSE06": 10.9, "r²SCAN with spin–orbit coupling": 10.2}], "agreement": {"margin": 0.05, "all methods": {"on_each_member's_sign": {"agree": 2, "disagree": 0}, "on_each_pair's_order": {"agree": 1, "disagree": 0}}, "PBEsol against r²SCAN": {"on_each_member's_sign": {"agree": 2, "disagree": 0}, "on_each_pair's_order": {"agree": 1, "disagree": 0}, "mean_difference": -2.9, "mean_absolute_difference_as_percent_of_the_mean_size": 38.6, "mean_absolute_difference_in_changes_between_members_as_percent_of_their_mean_size": 52.3}, "LAK against r²SCAN": {"on_each_member's_sign": {"agree": 2, "disagree": 0}, "on_each_pair's_order": {"agree": 1, "disagree": 0}, "mean_difference": 0.915, "mean_absolute_difference_as_percent_of_the_mean_size": 12.2, "mean_absolute_difference_in_changes_between_members_as_percent_of_their_mean_size": 16.2}, "HSE06 against r²SCAN": {"on_each_member's_sign": {"agree": 2, "disagree": 0}, "on_each_pair's_order": {"agree": 1, "disagree": 0}, "mean_difference": -1.05, "mean_absolute_difference_as_percent_of_the_mean_size": 14.0, "mean_absolute_difference_in_changes_between_members_as_percent_of_their_mean_size": 19.2}, "r²SCAN with spin–orbit coupling against r²SCAN": {"on_each_member's_sign": {"agree": 2, "disagree": 0}, "on_each_pair's_order": {"agree": 1, "disagree": 0}, "mean_difference": -1.4, "mean_absolute_difference_as_percent_of_the_mean_size": 18.6, "mean_absolute_difference_in_changes_between_members_as_percent_of_their_mean_size": 25.6}}}, {"quantity": "the transverse magnetoresistance at 295 K, in 10 T and for a path of 10 nm, in %", "methods_and_checks": ["Plane-wave PAW DFT, on perfect crystals at zero pressure, some of which may really be disordered, or stable only at another pressure or temperature. The main method is r²SCAN. Every method takes the main one's 0 K lattice. The transport is semiclassical, and the scattering isn't calculated: all states are assumed to have equal paths. It's a mean over three axes at right angles, and has no lab check."], "members": [{"member": "LiMgPdSn (F-43m)", "r²SCAN": 0.61, "PBEsol": 0.64, "LAK": 0.58, "HSE06": 0.58, "r²SCAN with spin–orbit coupling": 0.51}, {"member": "LiMgAuSn (F-43m)", "note": "Its lattice has imaginary harmonic phonons at 295 K in r²SCAN, PBEsol and RPBE, of up to 3.6i meV. Whether the real crystal keeps this structure wasn't calculated.", "r²SCAN": 2.3, "PBEsol": 2.4, "LAK": 2.2, "HSE06": 2.1, "r²SCAN with spin–orbit coupling": 2.2}], "agreement": {"margin": 0.01, "all methods": {"on_each_member's_sign": {"agree": 2, "disagree": 0}, "on_each_pair's_order": {"agree": 1, "disagree": 0}}, "PBEsol against r²SCAN": {"on_each_member's_sign": {"agree": 2, "disagree": 0}, "on_each_pair's_order": {"agree": 1, "disagree": 0}, "mean_difference": 0.065, "mean_absolute_difference_as_percent_of_the_mean_size": 4.5, "mean_absolute_difference_in_changes_between_members_as_percent_of_their_mean_size": 4.1}, "LAK against r²SCAN": {"on_each_member's_sign": {"agree": 2, "disagree": 0}, "on_each_pair's_order": {"agree": 1, "disagree": 0}, "mean_difference": -0.065, "mean_absolute_difference_as_percent_of_the_mean_size": 4.5, "mean_absolute_difference_in_changes_between_members_as_percent_of_their_mean_size": 4.1}, "HSE06 against r²SCAN": {"on_each_member's_sign": {"agree": 2, "disagree": 0}, "on_each_pair's_order": {"agree": 1, "disagree": 0}, "mean_difference": -0.115, "mean_absolute_difference_as_percent_of_the_mean_size": 7.9, "mean_absolute_difference_in_changes_between_members_as_percent_of_their_mean_size": 10.1}, "r²SCAN with spin–orbit coupling against r²SCAN": {"on_each_member's_sign": {"agree": 2, "disagree": 0}, "on_each_pair's_order": {"agree": 1, "disagree": 0}, "mean_difference": -0.1, "mean_absolute_difference_as_percent_of_the_mean_size": 6.9, "mean_absolute_difference_in_changes_between_members_as_percent_of_their_mean_size": 0.0}}}]}